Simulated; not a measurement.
{"material": "amorphous SiO₂/largely crystalline HfO₂ with an oxide layer of 75% In and 25% Sr", "family": "dipole layers between amorphous silica and largely crystalline hafnia", "design": {"dopant": "In", "codopant": "Sr", "share": 25}, "added_cations_1e14_per_cm2": {"In": 5.44, "Sr": 1.81}, "method": "Learned potentials made this structure. NEP89 quenched the two films, and PET-MAD relaxed them, and then, with every mass set to 25 u, melted the middle of the stack at 5000 K, held it at 3200 K for 4.5 ps, cooled it to 1400 K in 9 ps and then to 100 K, and relaxed it. r²SCAN at 500 eV (PAW, Γ point, dipole correction) then relaxed it for up to 12 steps, towards 0.12 eV/Å. Atoms tagged 0 stayed where the potentials put them, and those tagged 2 moved as one body. The undoped stacks' and crystalline oxides' values were calculated beforehand in the DFT code, with the same PAW files. A threshold shift is the vacuum step of a blank, which is the same stack with a layer of HfO₂, less this stack's.", "check_against_measurements": "This method missed its check: for six elements, differences between mean shifts were 0.32 V off, where 0.25 was allowed and predicting no change gives 0.44. That supports a large change's direction, and not its size. The other quantities are unchecked. No measured shift was compared for In. Measured with Sr alone, in other stacks: the most negative of five caps of unknown dose (Kirsch et al., Applied Physics Letters, 2008), whose shifts were 0.25 to 0.6 V in size (Sivasubramani et al., VLSI Symposium 2007).", "limits": "There is no silicon channel, gate metal or fixed charge, and the layer was put at the interface by hand. The potentials have no explicit long-range electrostatics. PET-MAD's energies favour large dipoles more than r²SCAN's do, so it probably exaggerates differences between layers. The slab's free faces can set its gap. The melt's height is fixed by an assumed volume for each oxide, which the added thickness mostly repeats.", "note": "This is one small glass. Its step scatters from glass to glass by 0.6 to 1.2 V, depending on the layer, so only the mean of many is a prediction. A state's shares are as the DFT code divides it among the atoms, and another division would give other shares.", "zero_of_the_shifts": "The blank only adds HfO₂ to HfO₂, which should shift nothing, yet its vacuum step lies 0.26 ± 0.05 V from that of the stack with no layer, for an unknown cause. So the zero of these shifts is unsure by about that much, and those from the blank were mostly more negative than the measured ones.", "threshold_shift_of_all_cells_V": {"mean": -0.549, "standard_error": 0.076, "cells": 127, "mean_from_the_stack_with_no_layer": -0.278}, "r2SCAN": {"vacuum_step_hafnia_less_silica_eV": -1.254, "slab_gap_eV": 1.575, "highest_filled_state_shares": {"Si": 0.0, "O": 0.95, "Hf": 0.0, "In": 0.03, "Sr": 0.01}, "lowest_empty_state_shares": {"Si": 0.03, "O": 0.45, "Hf": 0.0, "In": 0.52, "Sr": 0.0}, "threshold_shift_V": -1.051, "largest_force_left_eV_per_angstrom": 0.812, "dopants": {"In": {"effective_coordination_number": 4.42, "oxygen_bond_angstrom": 2.101, "share_of_its_oxygens_on_Si": 0.39, "share_of_its_oxygens_on_Hf": 0.57}, "Sr": {"effective_coordination_number": 5.02, "oxygen_bond_angstrom": 2.527, "share_of_its_oxygens_on_Si": 0.36, "share_of_its_oxygens_on_Hf": 0.45}}, "Si_O_Si_bridges": 41, "oxygens_on_one_Si": 14, "O_O_bonds": 0}, "structure_from_the_learned_potentials": {"cell_angstrom": [10.5, 10.5, 29.0], "elements": "Si O Si Si Si O O Si O O Si O O O O O Si O Si O O O O Si O Si Si O O O O Si O O O Si Si Si O O O Si Si Si Si O Si O O O O O O Si O O Si O O O O O O O O O Si O O Si O O Hf Hf O O O O Hf O Hf O O O O O O O Hf O O O O Hf Hf O O O Hf Hf O O Hf Hf O O O Hf O O O O O O O Hf Hf O Hf O O O O O O O O Hf O Hf O Hf Hf O O Hf O Hf O Hf O Hf Hf O O In In O In O O O O In Sr In O In O O Sr O O", "tags": "0001010000011000011101010110001101000011101101101010110000110100111010112122212111221112112122221221222122112211222122111122111212112112212211111111111111111111111", "positions_angstrom": [[4.517, 4.554, 6.182], [3.075, 4.313, 6.875], [4.161, 9.939, 6.199], [7.149, 9.918, 12.728], [8.043, 7.101, 6.265], [4.402, 0.761, 10.196], [4.951, 3.144, 5.526], [3.866, 0.668, 8.68], [1.1, 3.578, 8.542], [8.564, 9.489, 8.631], [5.426, 1.963, 6.543], [10.033, 10.296, 10.737], [5.773, 6.088, 17.406], [9.339, 2.092, 8.27], [1.422, 2.11, 6.435], [8.844, 5.83, 5.668], [1.598, 0.598, 7.016], [6.19, 0.712, 12.925], [0.868, 10.446, 11.676], [7.452, 9.858, 11.097], [9.036, 8.365, 6.327], [6.418, 6.446, 11.873], [6.899, 2.22, 7.108], [9.478, 7.099, 12.179], [2.257, 0.732, 8.494], [5.12, 6.651, 10.935], [8.788, 9.386, 10.26], [7.51, 6.721, 7.762], [4.508, 1.939, 7.896], [8.569, 0.456, 6.374], [1.959, 9.338, 11.312], [10.031, 9.326, 13.949], [5.689, 4.797, 7.289], [2.902, 3.448, 11.931], [2.621, 10.382, 5.98], [6.006, 6.187, 8.061], [9.541, 4.578, 6.384], [8.461, 1.982, 6.889], [8.378, 6.885, 13.353], [5.654, 5.986, 9.578], [9.048, 7.856, 10.812], [9.264, 9.726, 7.163], [1.734, 2.568, 12.632], [6.77, 7.047, 13.314], [1.624, 3.633, 6.989], [0.493, 10.438, 13.285], [3.952, 4.44, 12.645], [5.227, 0.574, 5.728], [3.971, 5.679, 11.558], [0.638, 4.596, 6.125], [0.349, 3.422, 12.835], [5.017, 7.252, 7.34], [8.553, 9.831, 13.499], [3.831, 9.359, 18.981], [9.304, 4.631, 8.017], [4.519, 5.859, 5.191], [5.155, 7.275, 5.714], [0.322, 10.137, 7.208], [6.202, 6.12, 14.488], [1.464, 1.438, 11.498], [6.736, 7.377, 5.33], [0.048, 7.981, 13.039], [4.384, 8.617, 5.293], [4.37, 9.854, 7.839], [6.331, 8.609, 13.297], [9.688, 3.49, 10.454], [9.68, 4.083, 11.956], [8.979, 3.137, 5.867], [3.473, 7.426, 15.56], [10.008, 3.449, 8.902], [4.531, 8.104, 10.895], [10.095, 5.663, 11.828], [3.685, 2.961, 22.289], [1.85, 7.087, 19.306], [8.928, 1.55, 21.803], [3.687, 1.588, 23.763], [1.938, 4.079, 21.986], [6.131, 1.373, 17.676], [0.186, 2.964, 22.284], [7.223, 2.777, 20.233], [5.521, 1.868, 19.629], [1.413, 5.196, 18.825], [5.434, 1.55, 21.803], [3.683, 6.848, 23.734], [3.597, 2.777, 20.212], [3.9, 0.372, 19.513], [2.183, 2.299, 18.119], [1.94, 9.335, 21.975], [5.593, 6.895, 19.322], [8.692, 8.57, 17.955], [7.186, 4.409, 23.807], [3.779, 5.959, 19.282], [3.682, 4.406, 23.809], [0.189, 8.218, 22.255], [5.434, 5.557, 23.373], [8.934, 4.076, 21.992], [8.843, 0.59, 17.396], [3.691, 9.644, 23.793], [8.938, 0.294, 23.381], [0.127, 9.408, 17.424], [5.433, 4.076, 21.997], [0.188, 4.409, 23.802], [7.188, 8.215, 22.259], [3.148, 4.122, 18.654], [0.185, 6.848, 23.727], [5.431, 6.804, 21.781], [0.691, 7.447, 17.653], [6.956, 4.418, 17.742], [5.443, 9.333, 21.978], [1.938, 6.808, 21.777], [0.386, 3.068, 15.925], [7.016, 8.127, 20.13], [7.183, 1.59, 23.764], [0.19, 9.646, 23.793], [0.188, 1.59, 23.754], [8.913, 1.575, 19.592], [3.69, 8.216, 22.256], [7.183, 6.849, 23.735], [5.822, 1.525, 15.764], [7.418, 5.703, 19.223], [8.347, 4.428, 16.127], [0.139, 0.169, 19.224], [8.93, 6.805, 21.778], [7.192, 9.645, 23.798], [5.736, 3.645, 15.888], [3.767, 8.215, 20.151], [1.073, 0.397, 16.454], [1.937, 5.557, 23.366], [5.195, 8.833, 18.204], [7.183, 2.962, 22.29], [0.212, 2.551, 20.19], [7.163, 9.872, 17.853], [8.935, 5.556, 23.368], [5.273, 3.634, 18.577], [2.386, 9.098, 18.31], [5.441, 0.294, 23.382], [1.941, 1.552, 21.801], [9.13, 2.38, 16.363], [8.938, 9.334, 21.976], [1.941, 0.294, 23.379], [7.234, 0.328, 19.62], [1.738, 1.278, 19.727], [2.124, 1.961, 16.034], [10.124, 8.937, 15.471], [3.631, 9.454, 13.547], [4.359, 9.251, 15.432], [7.159, 4.164, 14.365], [0.204, 7.874, 20.176], [6.462, 2.383, 11.566], [7.698, 2.052, 15.002], [6.315, 9.982, 15.93], [3.005, 4.248, 16.652], [3.368, 5.127, 13.967], [8.835, 7.216, 19.597], [2.561, 7.413, 13.037], [4.436, 5.578, 15.766], [2.264, 2.092, 14.045], [3.96, 9.941, 11.644], [3.93, 0.881, 15.869], [8.197, 3.805, 12.558], [0.694, 5.406, 16.426], [5.402, 3.691, 12.876], [8.643, 3.063, 18.191]]}, "structure_after_r2SCAN": {"cell_angstrom": [10.5, 10.5, 29.0], "elements": "Si O Si Si Si O O Si O O Si O O O O O Si O Si O O O O Si O Si Si O O O O Si O O O Si Si Si O O O Si Si Si Si O Si O O O O O O Si O O Si O O O O O O O O O Si O O Si O O Hf Hf O O O O Hf O Hf O O O O O O O Hf O O O O Hf Hf O O O Hf Hf O O Hf Hf O O O Hf O O O O O O O Hf Hf O Hf O O O O O O O O Hf O Hf O Hf Hf O O Hf O Hf O Hf O Hf Hf O O In In O In O O O O In Sr In O In O O Sr O O", "tags": "0001010000011000011101010110001101000011101101101010110000110100111010112122212111221112112122221221222122112211222122111122111212112112212211111111111111111111111", "positions_angstrom": [[4.517, 4.554, 6.182], [3.075, 4.313, 6.875], [4.161, 9.939, 6.199], [7.135, 9.988, 12.619], [8.043, 7.101, 6.265], [4.383, 0.775, 10.194], [4.951, 3.144, 5.526], [3.866, 0.668, 8.68], [1.1, 3.578, 8.542], [8.564, 9.489, 8.631], [5.426, 1.963, 6.543], [10.069, 10.289, 10.706], [5.293, 6.299, 17.433], [9.339, 2.092, 8.27], [1.422, 2.11, 6.435], [8.844, 5.83, 5.668], [1.598, 0.598, 7.016], [6.046, 0.698, 12.772], [0.89, 10.472, 11.649], [7.496, 10.022, 11.028], [9.036, 8.365, 6.327], [6.293, 6.465, 11.885], [6.899, 2.22, 7.108], [9.323, 7.14, 12.257], [2.257, 0.732, 8.494], [5.064, 6.744, 10.865], [8.795, 9.42, 10.242], [7.51, 6.721, 7.762], [4.508, 1.939, 7.896], [8.569, 0.456, 6.374], [1.96, 9.34, 11.326], [9.942, 9.469, 13.955], [5.689, 4.797, 7.289], [2.693, 3.637, 11.839], [2.621, 10.382, 5.98], [6.006, 6.187, 8.061], [9.541, 4.578, 6.384], [8.461, 1.982, 6.889], [8.202, 6.899, 13.414], [5.623, 5.964, 9.575], [8.93, 7.906, 10.887], [9.264, 9.726, 7.163], [1.616, 2.668, 12.569], [6.597, 7.155, 13.291], [1.624, 3.633, 6.989], [0.484, 10.467, 13.252], [3.723, 4.644, 12.564], [5.227, 0.574, 5.728], [3.828, 5.894, 11.506], [0.638, 4.596, 6.125], [0.149, 3.363, 12.741], [5.017, 7.252, 7.34], [8.485, 10.026, 13.485], [3.166, 9.816, 18.888], [9.304, 4.631, 8.017], [4.519, 5.859, 5.191], [5.155, 7.275, 5.714], [0.322, 10.137, 7.208], [5.862, 6.424, 14.503], [1.484, 1.465, 11.488], [6.736, 7.377, 5.33], [-0.137, 8.043, 13.132], [4.384, 8.617, 5.293], [4.37, 9.854, 7.839], [6.301, 8.724, 13.149], [9.542, 3.549, 10.419], [9.538, 4.134, 11.916], [8.979, 3.137, 5.867], [3.045, 7.614, 15.589], [10.008, 3.449, 8.902], [4.672, 8.247, 10.717], [9.956, 5.708, 11.903], [3.095, 3.384, 22.197], [1.259, 7.277, 19.418], [8.338, 1.973, 21.712], [3.097, 2.012, 23.672], [1.348, 4.502, 21.895], [5.611, 1.687, 17.713], [-0.404, 3.388, 22.193], [6.627, 3.301, 20.027], [4.928, 2.21, 19.602], [0.774, 5.458, 18.845], [4.844, 1.974, 21.711], [3.093, 7.272, 23.642], [2.983, 3.124, 20.147], [3.459, 0.701, 19.653], [1.641, 2.55, 18.061], [1.35, 9.759, 21.883], [4.968, 7.199, 19.201], [8.286, 8.837, 17.885], [6.596, 4.832, 23.716], [3.184, 6.231, 19.262], [3.092, 4.83, 23.718], [-0.401, 8.642, 22.164], [4.844, 5.98, 23.281], [8.344, 4.499, 21.901], [8.23, 0.799, 17.39], [3.101, 10.068, 23.702], [8.348, 0.718, 23.289], [-0.358, 9.813, 17.472], [4.843, 4.5, 21.905], [-0.402, 4.832, 23.71], [6.598, 8.639, 22.168], [2.529, 4.394, 18.604], [-0.405, 7.272, 23.635], [4.841, 7.227, 21.689], [0.498, 7.911, 17.708], [6.532, 4.54, 18.079], [4.853, 9.757, 21.886], [1.348, 7.232, 21.685], [-0.134, 3.553, 15.704], [6.376, 8.593, 19.817], [6.593, 2.014, 23.673], [-0.4, 10.07, 23.702], [-0.402, 2.013, 23.662], [8.43, 1.861, 19.58], [3.1, 8.64, 22.165], [6.593, 7.272, 23.644], [5.234, 1.778, 15.846], [6.828, 6.021, 19.366], [7.851, 4.752, 16.34], [-0.516, 0.503, 19.258], [8.34, 7.228, 21.686], [6.602, 10.069, 23.707], [5.116, 3.848, 15.817], [3.008, 8.587, 19.965], [0.108, 1.109, 16.378], [1.347, 5.98, 23.274], [4.431, 9.208, 18.006], [6.593, 3.386, 22.198], [-0.31, 2.871, 20.115], [6.645, 10.133, 17.978], [8.345, 5.98, 23.276], [4.628, 3.94, 18.49], [1.674, 10.161, 18.317], [4.851, 0.718, 23.29], [1.351, 1.976, 21.71], [8.757, 2.554, 16.306], [8.348, 9.757, 21.884], [1.351, 0.718, 23.287], [6.676, 0.723, 19.671], [1.21, 1.512, 19.67], [1.558, 2.444, 15.988], [10.039, 9.174, 15.495], [3.625, 9.54, 13.575], [3.971, 9.436, 15.592], [6.731, 4.52, 14.638], [-0.397, 8.246, 20.105], [6.541, 2.54, 12.264], [7.194, 2.387, 14.922], [5.888, 10.285, 15.971], [2.353, 4.491, 16.579], [3.14, 5.305, 13.891], [8.238, 7.564, 19.558], [2.371, 7.56, 13.156], [3.957, 5.745, 15.819], [2.092, 2.353, 14.049], [3.978, 9.947, 11.644], [3.364, 1.106, 15.986], [8.037, 3.94, 12.545], [-0.081, 5.839, 16.505], [5.183, 3.91, 12.846], [8.3, 3.263, 18.139]]}, "run_times": ["melt and quench of 2 cells with the learned potential PET-MAD, 64 runs (163 atoms): 2,027 to 4,912 s each on 4 vCPUs (AMD EPYC, Intel Xeon).", "r²SCAN relaxation, 127 runs (163 atoms): 136 to 1,043 s each on 16 vCPUs (AMD EPYC, Intel Xeon).", "HSE06 single point, 4 runs (163 atoms): 420 to 833 s each on 16 vCPUs (AMD EPYC, Intel Xeon)."]}